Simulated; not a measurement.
{"formula": "CaMnNb2N4", "space_group": "Cmcm", "property": "plasma frequency and Fermi velocity", "method": {"name": "r²SCAN", "program": "The DFT code and BoltzTraP2 26.3.1", "known_error": "In our tests on 28 metals, its plasma frequencies missed the measured ones by 13% in the median and were mostly too high, most of all in the magnets Fe and FeSn, at 1.7 and 2.6 times the measured."}, "notes": ["The sums over the Fermi surface are at 300 K, without spin–orbit coupling. The plasma frequency is Drude's, unscreened. All electrons are taken to have one mean free path λ, which isn't calculated. Correlations that make electrons heavier are left out.", "These are the figures of the magnetic order that is given, and can change much with that order.", "The remaining notes are on the crystal's structure and ground state.", "A non-collinear magnetic order, of which none was calculated, may be lower.", "r²SCAN can give a metal moments that are too large, or that the real one lacks, and can choose the wrong order."], "caution": "Some of these results are doubtful; see the notes after them.", "structure": {"cell": {"a": 3.135, "b": 10.744, "c": 10.925}, "sites": [["Ca", "4c", 0, 0.1019, 0.25], ["Mn", "4c", 0, 0.8341, 0.25], ["Nb", "8f", 0, 0.3696, 0.0458], ["N", "4a", 0, 0, 0], ["N", "4c", 0, 0.4377, 0.25], ["N", "8f", 0, 0.2722, 0.6109]], "relaxed_in": "r²SCAN", "starting_structure": "a calculated one from the Alexandria database"}, "values": {"plasma_frequency_eV": 1.13, "rms_fermi_velocity_1e5_m_per_s": 3.06, "resistivity_times_mean_free_path_1e-16_ohm_m2": 134, "lowest_plasma_frequency_eV": 0.46, "highest_plasma_frequency_eV": 1.8, "resistivity_times_mean_free_path_along_best_axis_1e-16_ohm_m2": 56.9, "resistivity_times_mean_free_path_along_worst_axis_1e-16_ohm_m2": 577}, "ground_state": {"method": "r²SCAN", "program": "dft", "energy_above_hull_meV_per_atom": 59, "magnetic_order": "antiferromagnetic"}, "notes_on_the_results": {"notes": ["The plasma frequency is 1.80 eV along a, 0.62 along c and 0.46 along b, with a root mean square of 1.13. On their own k-mesh, these sums have 0.060 states per eV and atom at the Fermi level.", "The resistivity times λ is 56.9 × 10⁻¹⁶ Ω m² along a, 323 along c and 577 along b, with a harmonic mean of 134.", "These figures aren't quite converged: between the two densest k-meshes that were used, the lowest, the middle and the highest plasma frequency differ by 0.05, 0.00 and 0.08 eV, and their root mean square by 4%.", "A check of the slopes at some points suggests that the interpolation makes the plasma frequency about 4% too low.", "In this method it has few carriers, whose number rests on a slight overlap of the bands, so these figures are only rough.", "The remaining notes are on the crystal's structure and ground state.", "In its magnetic order, a distortion strains the crystal by up to 0.3% and shifts atoms by up to 0.06 Å, which is averaged out in the structure that is given.", "The ground state's bands, in r²SCAN, touch or overlap only slightly, and that functional can close a real gap."]}, "run_times": {"this_property": ["r²SCAN single point with band energies, 37 runs (32 atoms, 240 k-points, spin-polarised): from 79 s (bands at 496 k-points) to 4.3 min (bands at 505 k-points) on 16 vCPUs, summing to 75 min.", "BoltzTraP2, band interpolation and Boltzmann transport, 4 runs (32 atoms): from 3 s (16 bands, 72 irreducible k-points) to 9 s (18 bands, 1,224 irreducible k-points) on 4 vCPUs (Intel Xeon), summing to 19 s.", "BoltzTraP2, band interpolation and Boltzmann transport, 2 runs (32 atoms, 18 bands): 39 s (3,473 irreducible k-points) and 4.2 min (9,596 irreducible k-points) on 32 vCPUs (AMD EPYC).", "Together these used 23 vCPU-hours."]}}